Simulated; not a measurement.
{"formula": "Mg14CdZnO16", "space_group": "P4/mmm", "property": "elastic stiffness", "method": {"name": "r²SCAN, from the stresses under strains of about 1% with the atoms relaxed, at 0 K", "program": "dft", "known_error": "In our tests of r²SCAN on semiconductors and insulators without moments, the bulk modulus was typically 6% from the measured one (167 crystals), and the shear modulus 4%, mostly too high (57)."}, "notes": ["The constants are the independent ones, in Voigt's notation, with x along a and y in the plane of a and b.", "The first three moduli are a polycrystal's, as Hill's means of Reuss's and Voigt's bounds, and they give the sound speeds and the Debye temperature. The hydrostatic bulk modulus is a single crystal's, in the limit of zero pressure. The minimum conductivity is Cahill's estimate of what vibrations alone would carry in the same solid fully disordered, at high temperature, and isn't the crystal's.", "An elastically stable crystal can still have unstable vibrations.", "The remaining notes are on the crystal's structure and ground state.", "The gap in r²SCAN is typically 20 to 30% too narrow, by our tests."], "structure": {"cell": {"a": 8.503, "c": 4.259}, "sites": [["Mg", "2e", 0, 0.5, 0.5], ["Mg", "4k", 0.2526, 0.2526, 0.5], ["Mg", "4l", 0.2554, 0, 0], ["Mg", "4n", 0.2507, 0.5, 0], ["Cd", "1b", 0, 0, 0.5], ["Zn", "1d", 0.5, 0.5, 0.5], ["O", "1a", 0, 0, 0], ["O", "1c", 0.5, 0.5, 0], ["O", "2f", 0, 0.5, 0], ["O", "4j", 0.2499, 0.2499, 0], ["O", "4m", 0.265, 0, 0.5], ["O", "4o", 0.2495, 0.5, 0.5]], "relaxed_in": "r²SCAN", "starting_structure": "a calculated one from the Materials Project"}, "values": {"bulk_modulus_GPa": 166, "shear_modulus_GPa": 119, "young_modulus_GPa": 289, "poisson_ratio": 0.21, "elastically_stable": true, "elastic_constants_GPa": {"C11": 294, "C12": 102, "C13": 102, "C33": 293, "C44": 138, "C66": 139}, "density_g_per_cm3": 4.17, "hydrostatic_bulk_modulus_GPa": 166, "bulk_modulus_bounds_GPa": [166, 166], "shear_modulus_bounds_GPa": [117, 121], "universal_anisotropy_index": 0.17, "bulk_over_shear_modulus": 1.39, "young_moduli_along_x_y_z_GPa": [241, 241, 240], "linear_compressibilities_along_x_y_z_per_TPa": [2.0, 2.0, 2.02], "longitudinal_sound_speed_km_per_s": 8.82, "transverse_sound_speed_km_per_s": 5.34, "mean_sound_speed_km_per_s": 5.91, "debye_temperature_K": 827, "minimum_lattice_thermal_conductivity_W_per_m_K": 2.4}, "ground_state": {"method": "r²SCAN", "program": "dft", "energy_above_hull_meV_per_atom": 37, "magnetic_order": "none"}, "run_times": {"this_property": ["r²SCAN relaxation in a fixed cell for the elastic constants, 4 runs (32 atoms, 72 k-points, 3 steps): 13 to 17 s each on 16 vCPUs (AMD EPYC), summing to 62 s."]}}